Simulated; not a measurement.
{"formula": "Ba3Np2PuO9", "space_group": "P-3m1", "property": "magnetic ground state among collinear orders", "method": {"name": "r²SCAN+U (U = 1 eV on Np and 1 eV on Pu)", "program": "dft", "known_error": "Our tests don't give its error for the magnetic order of a compound of Np or Pu, and it can choose the wrong order, or give one to a crystal that really has none."}, "notes": ["The moments are spins alone, and a site's is that within a sphere whose radius is about 0.4 of its atom's shortest bond.", "The values with spin–orbit coupling rest on a further run, with no atom moved and the spins started along c. All the others leave it out. A small change in an actinide's spin doesn't show that the coupling matters little.", "The moments on neptunium and plutonium are the spins alone, without the orbital moment, which opposes the spin and is usually as large or larger. The real moments on neptunium and plutonium, and their order, may be quite different, or they may vanish."], "caution": "Some of these results are doubtful; see the notes after them.", "structure": {"cell": {"a": 6.264, "c": 7.698}, "sites": [["Ba", "1a", 0, 0, 0], ["Ba", "2d", "1/3", "2/3", 0.3322], ["Np", "2d", "1/3", "2/3", 0.833], ["Pu", "1b", 0, 0, 0.5], ["O", "3e", 0.5, 0, 0], ["O", "6i", 0.1656, 0.8344, 0.6676]], "relaxed_in": "r²SCAN+U (U = 1 eV on Np and 1 eV on Pu)", "starting_structure": "a calculated one from the Alexandria database"}, "values": {"magnetic_order": "antiferromagnetic", "kind_of_order_is_decided_in_this_method": true, "net_moment_μB_per_formula_unit": 0.0, "site_moments_μB": {"Np": [2.58, -2.58], "Pu": [3.55, -3.55]}, "with_spin_orbit": {"sizes_of_spin_moments_μB": {"Np": 2.44, "Pu": 3.36}}, "without_it_on_the_same_k_points": {"sizes_of_spin_moments_μB": {"Np": 2.58, "Pu": 3.55}}, "list_of_orders": [{"order": "the ground state's order (spins opposed in all of the Np–Pu pairs at 4.43 Å and all of the Np–Np pairs at 4.44 Å)", "energy_meV_per_magnetic_atom": -7.6}, {"order": "spins opposed in half of the Np–Pu pairs at 4.43 Å and all of the Np–Np pairs at 4.44 Å", "energy_meV_per_magnetic_atom": -5.7}, {"order": "spins opposed in 2/3 of the Np–Pu pairs at 4.43 Å and 2/3 of the Np–Np pairs at 4.44 Å", "energy_meV_per_magnetic_atom": -5.3}, {"order": "Np opposed to Pu (spins opposed in all of the Np–Pu pairs at 4.43 Å and none of the Np–Np pairs at 4.44 Å)", "energy_meV_per_magnetic_atom": -4.0}, {"order": "parallel spins", "energy_meV_per_magnetic_atom": 0}]}, "ground_state": {"method": "r²SCAN+U", "program": "dft", "energy_above_hull_meV_per_atom": 44}, "notes_on_the_results": {"notes": ["By their coarse meshes of k-points, the list's energies can be several meV off.", "Spins are opposed in all of the Np–Pu pairs at 4.43 Å and in all of the Np–Np pairs at 4.44 Å. The spins form alternating (001) layers, 2.6 Å apart. The pairs that O bridges at over 140° are Np–O–Pu at 4.43 Å (179°), all opposed; and Np–O–Np at 4.44 Å (180°), all opposed.", "This is the lowest state found from ten collinear starts. The list's distances and energies, per Np or Pu atom, are from rougher runs with fewer k-points, on the structure relaxed from parallel spins. With the full k-points, and relaxed only where that promised a gain, this state lies 7.6 meV per Np or Pu atom below parallel spins. Relaxing this order promised next to no gain, so its structure is the one to which the parallel start relaxed. The list leaves out further states, from −4.5 up.", "The electrons with a U may settle in several states, and this is the lowest that a search found in this cell."]}}